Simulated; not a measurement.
{"formula": "CuGaSeS", "space_group": "I2_12_12_1", "property": "point defect", "of": {"defect": "S on Se's site"}, "method": {"name": "r²SCAN supercell at one k-point, searched from several starting structures in PBEsol, corrected for its size, and set against HSE06's band edges", "program": "VASP 6.6.1, with our DFT code for the band edges and the permittivity, and pydefect 0.10.1 for the correction", "known_error": "This sort of defect wasn't checked systematically, but donors' levels deeper than 0.1 eV were 0.4 eV from measured ones on average, and anion vacancies' 0.6 eV; formation energies were 0.5 eV off for Schottky and Frenkel pairs, nearly all in halides, and a like calculation of neutral oxygen vacancies was 0.8 eV off."}, "notes": ["Charges from +2 to −2 were calculated, in a supercell of 48 atoms whose images lie 10.2 Å apart. There, at one mean-value k-point, away from Γ, VASP relaxed 17 defect structures with PBEsol, and then, with r²SCAN, the best at each charge that the defect held. A relaxation stops, often at its first step in the second functional, once it is predicted to gain under 4 meV more in the first or 8 meV in the second, and that gain is counted. One that runs out of steps may have up to 50 meV left. The size correction (after Kumagai and Oba) uses a static permittivity of 10.4 to 11.2 by axis.", "An electron that might trap itself beside it wasn't sought. Only the nearest neighbours are listed, so longer bonds may be left out.", "The remaining notes are on the crystal's structure and ground state.", "r²SCAN puts Cu's and Ag's filled d levels too high, so such a compound's gap is typically 0.6 to 1.1 eV too narrow, and can close."], "caution": "Some of these results are doubtful; see the notes after them.", "values": {"host_band_gap_eV": 1.74, "stable_charges": [0], "transition_levels": [], "formation_energy_with_fermi_level_at_valence_band_top_eV": {"0": 0.0}, "formation_energy_with_fermi_level_in_mid_gap_eV": 0.0, "growth_for_these_energies": {"favours_the_defect": "most", "chemical_potentials_from_elements_at_0_K_eV": {"S": -0.28, "Se": 0.0}, "in_equilibrium_with": ["the phases into which the crystal would decompose, in its place", "solid CuGaS₂ from the Materials Project", "solid CuGaSe₂ from the Materials Project"]}}, "structure": {"cell": {"a": 5.437, "b": 5.477, "c": 10.821}, "sites": [["Cu", "4c", 0, 0.25, 0.1101], ["Ga", "4c", 0, 0.25, 0.6216], ["Se", "4a", 0.7593, 0, 0.25], ["S", "4b", 0.25, 0.9949, 0]], "relaxed_in": "r²SCAN", "starting_structure": "a calculated one from the Materials Project"}, "ground_state": {"method": "r²SCAN", "program": "our DFT code", "energy_above_hull_meV_per_atom": 8, "magnetic_order": "none"}, "notes_on_the_results": {"notes": ["Aligned by the mean electrostatic potential, HSE06's valence-band top lies 0.64 eV below r²SCAN's, and its conduction-band bottom 0.19 eV above r²SCAN's, whose gap is 0.91 eV with the supercell's settings. Unless it is said below, a deep level stays put while those edges move, so its depth changes by that edge's shift.", "The defect is neutral at every Fermi level, with no level in the gap.", "At a charge of 0, it has 2 Cu at 2.30 Å and 2 Ga at 2.31 Å, where Se had 2 Ga at 2.41 Å and 2 Cu at 2.42 Å.", "These energies put the crystal 8 meV per atom above its competing phases of other formulas, which is within the functional's error, so it is taken as level with them, which narrows the chemical potentials' range or fixes them.", "With the Fermi level at the valence-band top, the formation energy is 4.83 eV at a charge of −2. By these runs that charge is never stable, and in a larger cell the defect may not keep it."]}, "run_times": {"this_property": ["Our DFT code, r²SCAN single point (8 atoms, 72 k-points): 7 s on 4 vCPUs (Intel Xeon 6975P-C).", "Our DFT code, HSE06 single point with band energies (8 atoms, 5×5×5 k-mesh, bands at 1 k-point): 80 s on 16 vCPUs (AMD EPYC).", "Our DFT code, r²SCAN single point with band energies (8 atoms, 128 k-points, bands at 4 k-points): 19 s on 4 vCPUs (AMD EPYC).", "Our DFT code, r²SCAN DFPT Γ-point phonons, permittivity and Born charges with their ground state (8 atoms, 128 k-points, 10×10×10 k-mesh for the density and further k-points of its own for the field's response): 81 s on 16 vCPUs (AMD EPYC).", "pydefect, finite-size charge corrections, 14 runs: 2 to 3 s each on 4 vCPUs, summing to 39 s.", "Its runs, timed or not, include those on the perfect crystal, and any on an element, but not those behind its hull of competing phases."]}}